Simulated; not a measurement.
{"formula": "AgFeO2", "space_group": "C2/c", "property": "magnetic ground state among collinear orders", "method": {"name": "r²SCAN+U (U = 2.5 eV on Fe)", "program": "dft", "known_error": "On oxides and halides with a U in our tests, it told rightly whether a magnet has a net moment or is an antiferromagnet in 158 of 184, missed measured ordered moments by 0.3 μB on average, and gave an order to 10 of 11 that really have none. Its competing phases and elements may have used any of our builds. Put on one zero, their energies agreed within 0.13 meV per atom in nine of ten, but about one magnetic run in fifty ended in another state."}, "notes": ["The moments are spins alone, and a site's is that within a sphere whose radius is about 0.4 of its atom's shortest bond.", "In our tests on oxides, the gap in r²SCAN with a U missed measured ones by 0.5 eV on average, and was about as often too wide as too narrow."], "caution": "Some of these results are doubtful; see the notes after them.", "structure": {"cell": {"a": 12.737, "b": 3, "c": 5.426, "beta": 108.12}, "sites": [["Ag", "4a", 0, 0, 0], ["Fe", "4c", 0.25, 0.25, 0], ["O", "8f", 0.1654, 0.2414, 0.6073]], "relaxed_in": "r²SCAN+U (U = 2.5 eV on Fe)", "starting_structure": "a calculated one from the Alexandria database"}, "values": {"magnetic_order": "antiferromagnetic", "kind_of_order_is_decided_in_this_method": true, "net_moment_μB_per_formula_unit": 0.0, "site_moments_μB": {"Fe": [3.98, -3.98], "O": [0.27, -0.27, 0.1, -0.1]}, "list_of_orders": [{"order": "the ground state's order (spins opposed in none of the Fe–Fe pairs at 3.00 Å, half at 3.10 Å, half at 6.11 Å and all at 6.55 Å)", "energy_meV_per_magnetic_atom": -14.6}, {"order": "spins opposed in none of the Fe–Fe pairs at 3.00 Å, half at 3.10 Å, half at 6.11 Å and none at 6.55 Å", "energy_meV_per_magnetic_atom": -14.4}, {"order": "spins opposed in none of the Fe–Fe pairs at 3.00 Å, half at 3.10 Å, all at 6.11 Å and half at 6.55 Å", "energy_meV_per_magnetic_atom": -14.3}, {"order": "spins opposed in none of the Fe–Fe pairs at 3.00 Å, half at 3.10 Å, none at 6.11 Å and half at 6.55 Å", "energy_meV_per_magnetic_atom": -13.7}, {"order": "spins opposed in all of the Fe–Fe pairs at 3.00 Å, half at 3.10 Å, half at 6.11 Å and half at 6.55 Å", "energy_meV_per_magnetic_atom": -2.3}, {"order": "parallel spins", "energy_meV_per_magnetic_atom": 0}]}, "ground_state": {"method": "r²SCAN+U", "program": "dft", "energy_above_hull_meV_per_atom": 54}, "notes_on_the_results": {"notes": ["By their coarse meshes of k-points, the list's energies can be several meV off.", "The crystal lies 54 meV per atom above another structure of this formula, a measured one (COD 4331398) in space group R-3m.", "Spins are parallel out to 3.00 Å, and opposed in half of the Fe–Fe pairs at 3.10 Å.", "This is the lowest state found from 13 collinear starts. The list's distances and energies, per Fe, are from rougher runs with fewer k-points, on the structure relaxed from parallel spins. With the two compared states relaxed and with the full k-points, this state lies 15.6 meV per Fe below parallel spins. The list leaves out further states, from −9.5 up.", "By our own fit to the orders' energies, the couplings compete. So a non-collinear order, which this search leaves out, may be lower."]}}